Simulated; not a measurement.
{"formula": "Y5Cu4In", "space_group": "P4/mmm", "property": "electric field gradients and quadrupole couplings", "method": {"name": "r²SCAN", "program": "dft", "known_error": "In our tests on 74 crystals, 83 quadrupole couplings of various elements lay typically 10% from the measured ones, and within 25% four times in five, though small ones can be far off."}, "notes": ["The gradients are for atoms at rest. Vzz is the tensor's principal value of largest size. A coupling is the size of eQVzz/h, for the isotope's tabulated quadrupole moment Q (Stone, IAEA, INDC(NDS)-0833, 2021). A site's number counts its element's sites in the structure's order.", "Spin–orbit coupling is left out, which can move the gradients at and beside In. In our tests it moved some heavy elements' by next to nothing, and Bi's in Bi₂Se₃ by over half."], "caution": "Some of these results are doubtful; see the notes after them.", "values": {"sites": {"Y1": {"Vzz_1e21_V_per_m2": -0.38, "asymmetry": 0.0}, "Y2": {"Vzz_1e21_V_per_m2": -0.84, "asymmetry": 0.0}, "Y3": {"Vzz_1e21_V_per_m2": -0.52, "asymmetry": 0.0}, "Cu1": {"Vzz_1e21_V_per_m2": 0.08, "asymmetry": 0.0, "Vzz_axis": "along c", "isotope": "63Cu", "quadrupole_coupling_size_MHz": 0.413, "highest_NQR_line_MHz": 0.206}, "Cu2": {"Vzz_1e21_V_per_m2": 0.81, "asymmetry": 0.0, "Vzz_axis": "along c", "isotope": "63Cu", "quadrupole_coupling_size_MHz": 4.29, "highest_NQR_line_MHz": 2.14}, "In": {"Vzz_1e21_V_per_m2": -8.88, "asymmetry": 0.0, "isotope": "115In", "quadrupole_coupling_size_MHz": 166, "highest_NQR_line_MHz": 27.6}}}, "structure": {"cell": {"a": 3.484, "c": 18.064}, "sites": [["Y", "1a", 0, 0, 0], ["Y", "2g", 0, 0, 0.191], ["Y", "2g", 0, 0, 0.3811], ["Cu", "2h", 0.5, 0.5, 0.0953], ["Cu", "2h", 0.5, 0.5, 0.2868], ["In", "1d", 0.5, 0.5, 0.5]], "relaxed_in": "r²SCAN", "starting_structure": "a calculated one from the Alexandria database"}, "ground_state": {"method": "r²SCAN", "program": "dft", "energy_above_hull_meV_per_atom": 35, "magnetic_order": "none"}, "notes_on_the_results": {"notes": ["At Cu1, a coarser mesh of k-points changes the gradient by 13%.", "At Cu2, a coarser mesh of k-points changes the gradient by 10%.", "By Löwdin's projections, Cu1's d orbitals hold 9.70 electrons, and dxy + dx²−y² − (dxz + dyz)/2 − dz² is 0.00, with z along the axis of Vzz; Cu2's d orbitals hold 9.70 electrons, and dxy + dx²−y² − (dxz + dyz)/2 − dz² is −0.01, with z along the axis of Vzz. These counts move charge from anions to cations, so they compare only between sites with like neighbours, and to about 0.03 electron. A positive imbalance makes Vzz more positive, but uneven p orbitals, which aren't counted, often outweigh it.", "At Y1, Y2, Y3 and In, a coarser mesh of k-points may change the gradient by up to a quarter, or by 0.04 × 10²¹ V/m² where it is small."]}, "run_times": {"this_property": ["r²SCAN single point with electric field gradients, 2 runs (10 atoms): 10 s (900 k-points) and 18 s (1,734 k-points) on 16 vCPUs (AMD EPYC).", "r²SCAN single point (10 atoms, 392 k-points): 41 s on 4 vCPUs (AMD EPYC).", "Together these used 10 vCPU-minutes."]}}